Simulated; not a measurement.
{"formula": "AuF2", "space_group": "Cmce", "property": "band gap", "method": {"name": "HSE06, without phonons or spin–orbit coupling, but for the values that name the coupling", "program": "dft", "known_error": "We have no test on such magnets, and in our tests on 44 magnetic insulators of 3d metals HSE06 missed the measured gap by 0.7 eV on average."}, "notes": ["HSE06's band edges were sought on its k-mesh, at points where the ground state's bands lie at or near their edges, and where its own levels pointed to a narrower gap. So a place that symmetry doesn't fix is usually taken from those bands, and is only rough.", "That is with the moments along c, and is only an estimate, since a magnet's band edges may be other states in the two methods.", "Coordinates of k are in the reciprocal axes of the conventional cell.", "The remaining notes are on the crystal's structure and ground state.", "r²SCAN+rVV10 can choose the wrong magnetic order, or give one to a crystal that really has none."], "structure": {"cell": {"a": 5.908, "b": 5.922, "c": 5.088}, "sites": [["Au", "4a", 0, 0, 0], ["F", "8e", 0.25, 0.1309, 0.25]], "relaxed_in": "r²SCAN+rVV10", "starting_structure": "a calculated one from the Alexandria database"}, "values": {"band_gap_eV": 2.22, "gap_type": "indirect", "valence_top_at": "zone-boundary point k = (0, 0, 0.5)", "conduction_bottom_at": "near k = (0.5, 0, 0.5)", "least_direct_gap_eV": 2.5, "least_direct_gap_at": "zone-boundary point k = (0.5, 0.5, 0.5)", "band_gap_with_spin_orbit_eV": 2.1, "sizes_of_the_largest_moments_within_atomic_spheres_μB": {"Au": 0.56}}, "ground_state": {"method": "r²SCAN+rVV10", "program": "dft", "energy_above_hull_meV_per_atom": 71, "band_gap_eV": 0.71, "band_gap_with_spin_orbit_eV": 0.59, "magnetic_order": "antiferromagnetic"}, "notes_on_the_results": {"notes": ["The gap with spin–orbit coupling is HSE06's, less the 0.12 eV that the coupling takes from the gap in r²SCAN+rVV10 on this structure.", "The remaining notes are on the crystal's structure and ground state.", "The crystal's relaxation began in space group Pbca with 12 atoms in the primitive cell, and ended within 0.03 Å of the higher symmetry of space group Cmce."]}, "run_times": {"this_property": ["HSE06 single point with band energies (6 atoms, 72 k-points, bands at 4 k-points, spin-polarised): 14 s on 16 vCPUs (AMD EPYC)."]}}